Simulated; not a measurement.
{"formula": "Na3GaB4O9", "space_group": "P2_1/m", "property": "spin–orbit splittings at the band edges", "method": {"name": "r²SCAN with spin–orbit coupling", "program": "dft", "known_error": "In our tests on 11 semiconductors with no atom heavier than tellurium, r²SCAN's split-off energies were typically 5% under the measured ones (in Carrier and Wei, arXiv:cond-mat/0403409), while its gaps are usually too narrow, and its spin splittings have had only one test against measurement (Sakano et al., arXiv:1205.3005)."}, "notes": ["The bands, and so the gap, were made self-consistent with spin–orbit coupling, with no atom moved.", "The crystal has an inversion, which with time reversal keeps every level twofold, so no band's spins are split.", "The remaining notes are on the crystal's structure and ground state.", "The gap in r²SCAN is typically 20 to 30% too narrow, by our tests."], "values": {"r²SCAN_gap_without_the_coupling_eV": 5.17, "r²SCAN_gap_with_the_coupling_eV": 5.17, "valence_top_at": "Γ", "conduction_bottom_at": "Γ", "valence_spin_splitting_meV": 0, "valence_spin_splitting_coefficient_α_eV_Å": 0, "conduction_spin_splitting_meV": 0, "conduction_spin_splitting_coefficient_α_eV_Å": 0}, "structure": {"cell": {"a": 6.216, "b": 8.688, "c": 6.794, "beta": 99.28}, "sites": [["Na", "2e", 0.0767, 0.25, 0.0045], ["Na", "4f", 0.2477, 0.5332, 0.3231], ["Ga", "2e", 0.2925, 0.25, 0.6343], ["B", "2e", 0.484, 0.25, 0.2798], ["B", "2e", 0.6229, 0.25, 0.9719], ["B", "4f", 0.2541, 0.5446, 0.7804], ["O", "2e", 0.2824, 0.25, 0.3635], ["O", "2e", 0.4335, 0.25, 0.0656], ["O", "2e", 0.576, 0.25, 0.7586], ["O", "4f", 0.137, 0.0867, 0.72], ["O", "4f", 0.2346, 0.6106, 0.9602], ["O", "4f", 0.3839, 0.6081, 0.6553]], "relaxed_in": "r²SCAN", "starting_structure": "a measured one from the Crystallography Open Database"}, "ground_state": {"method": "r²SCAN", "program": "dft", "energy_above_hull_meV_per_atom": 0, "magnetic_order": "none"}, "notes_on_the_results": {"notes": ["Without the coupling, neither edge is a threefold level that lies clear of the other bands, so no split-off energy is given."]}, "run_times": {"this_property": ["r²SCAN+SOC single point with band energies (34 atoms, 36 k-points, with a search for the band edges over many further k-points): 28 s on 16 vCPUs (AMD EPYC)."]}}